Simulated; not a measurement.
{"formula": "Sc4HfAu5", "space_group": "P4/mmm", "property": "Bader charges", "method": {"name": "r²SCAN, with Bader's analysis of the density", "program": "our DFT code", "known_error": "In our tests on over 100 crystals, our DFT code's and VASP's mean charges of an element differed by 0.01 e in the median, and by about 0.3 e at most, in perchlorates, where our DFT code's match a calculation with all the electrons."}, "notes": ["A Bader charge is not an oxidation state: in a salt it's usually smaller, and in an alloy it also counts how the atoms share the space.", "Our own script averages the atoms' charges, and gives any maximum of the density on a bond between two like atoms of a non-metal or metalloid to those atoms.", "Electrons between the atoms, as in an electride, count as an atom's unless the density has a maximum there.", "The values leave out spin–orbit coupling."], "caution": "The crystal's structure or ground state is in some doubt; see the notes after the results.", "values": {"mean_charges_e": {"Sc": 1.66, "Hf": 1.65, "Au": -1.66}, "mean_basin_volumes_Å3": {"Sc": 11.0, "Hf": 14.6, "Au": 27.1}}, "structure": {"cell": {"a": 3.368, "c": 17.083}, "sites": [["Sc", "2g", 0, 0, 0.2013], ["Sc", "2g", 0, 0, 0.4004], ["Hf", "1a", 0, 0, 0], ["Au", "1d", 0.5, 0.5, 0.5], ["Au", "2h", 0.5, 0.5, 0.1008], ["Au", "2h", 0.5, 0.5, 0.3008]], "relaxed_in": "r²SCAN", "starting_structure": "a calculated one from the Alexandria database"}, "ground_state": {"method": "r²SCAN", "program": "our DFT code", "energy_above_hull_meV_per_atom": 36, "magnetic_order": "ferromagnetic", "kind_of_order_is_decided_in_this_method": false}, "notes_on_the_results": {"notes": ["The remaining notes are on the crystal's structure and ground state.", "The magnetic order is undecided, since the lowest states are too close to rank with confidence. DFT often gives a metal weak moments that the real one lacks, so this one's may not be real."]}, "run_times": {"this_property": ["Our DFT code, r²SCAN single point with Bader charges (10 atoms, 484 k-points, spin-polarised): 27 s on 16 vCPUs (AMD EPYC)."]}}